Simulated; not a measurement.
{"material": "amorphous SiO₂/largely crystalline HfO₂ with an oxide layer of 50% Ca and 50% Sm", "family": "dipole layers between amorphous silica and largely crystalline hafnia", "design": {"dopant": "Sm", "codopant": "Ca", "share": 50}, "added_cations_1e14_per_cm2": {"Ca": 3.63, "Sm": 3.63}, "method": "Learned potentials made this structure. NEP89 quenched the two films, and PET-MAD relaxed them, and then, with every mass set to 25 u, melted the middle of the stack at 5000 K, held it at 3200 K for 4.5 ps, cooled it to 1400 K in 9 ps and then to 100 K, and relaxed it. r²SCAN in our DFT code at 500 eV (PAW, Γ point, dipole correction) then relaxed it for up to 12 steps, towards 0.12 eV/Å. Atoms tagged 0 stayed where the potentials put them, and those tagged 2 moved as one body. The undoped stacks' and crystalline oxides' values were calculated beforehand in our DFT code, with the same PAW files. A threshold shift is the vacuum step of a blank, which is the same stack with a layer of HfO₂, less this stack's. The learned potential is poor for open 4f shells, so it melted Y in place of Sm, and only the DFT relaxation tells the two apart. There Sm is trivalent, with its 4f electrons held in the core, so their levels are left out of the gap.", "check_against_measurements": "This method missed its check: for six elements, differences between mean shifts were 0.32 V off, where 0.25 was allowed and predicting no change gives 0.44. That supports a large change's direction, and not its size. The other quantities are unchecked. No measured shift was compared for Ca. No measured shift was compared for Sm.", "limits": "There is no silicon channel, gate metal or fixed charge, and the layer was put at the interface by hand. The potentials have no explicit long-range electrostatics. PET-MAD's energies favour large dipoles more than r²SCAN's do, so it probably exaggerates differences between layers. The slab's free faces can set its gap. The melt's height is fixed by an assumed volume for each oxide, which the added thickness mostly repeats.", "note": "This is one small glass. Its step scatters from glass to glass by 0.6 to 1.2 V, depending on the layer, so only the mean of many is a prediction. A state's shares are as our DFT code divides it among the atoms, and another division would give other shares.", "caution": "Some of these results are doubtful; see the notes after them.", "zero_of_the_shifts": "The blank only adds HfO₂ to HfO₂, which should shift nothing, yet its vacuum step lies 0.26 ± 0.05 V from that of the stack with no layer, for an unknown cause. So the zero of these shifts is unsure by about that much, and those from the blank were mostly more negative than the measured ones.", "threshold_shift_of_all_cells_V": {"mean": -0.645, "standard_error": 0.078, "cells": 128, "mean_from_the_stack_with_no_layer": -0.38}, "r2SCAN": {"vacuum_step_hafnia_less_silica_eV": -2.005, "slab_gap_eV": 3.564, "highest_filled_state_shares": {"Si": 0.04, "O": 0.94, "Hf": 0.0, "Sm": 0.0, "Ca": 0.01}, "lowest_empty_state_shares": {"Si": 0.0, "O": 0.4, "Hf": 0.6, "Sm": 0.0, "Ca": 0.0}, "threshold_shift_V": 0.757, "largest_force_left_eV_per_angstrom": 0.979, "dopants": {"Ca": {"effective_coordination_number": 4.86, "oxygen_bond_angstrom": 2.337, "share_of_its_oxygens_on_Si": 0.75, "share_of_its_oxygens_on_Hf": 0.31}, "Sm": {"effective_coordination_number": 5.4, "oxygen_bond_angstrom": 2.336, "share_of_its_oxygens_on_Si": 0.5, "share_of_its_oxygens_on_Hf": 0.56}}, "Si_O_Si_bridges": 40, "oxygens_on_one_Si": 16, "O_O_bonds": 0}, "structure_from_the_learned_potentials": {"cell_angstrom": [10.5, 10.5, 29.0], "elements": "Si O O O O O O Si O Si O O Si O Si Si O O O O O O O Si O Si Si Si O Si O O Si O Si O O O Si Si O O O O O O Si Si O O O O O O Si Si O O O O O Si Si O O O O Si O Si O Si Hf O O Hf O O Hf Hf Hf O O Hf O O Hf O O O O O O Hf Hf O O Hf O O O O O O O O Hf O O Hf O O Hf Hf O O Hf O O O O O O Hf O Hf O O O Hf O O O Hf Hf Hf Hf O O O O O Hf Hf O O O Sm O O Ca Ca Sm O Sm Sm O O O Ca O Ca", "tags": "111010101010111010011001010101100011111010010110000111001101001101000001211112221112221121212212111211121112221221221211222121111212212121212222111111111111111111", "positions_angstrom": [[3.782, 2.798, 13.088], [6.087, 8.623, 15.433], [0.122, 9.164, 13.587], [4.388, 4.452, 6.098], [2.158, 8.374, 11.686], [7.135, 4.186, 6.03], [1.06, 0.2, 11.592], [8.097, 5.47, 6.406], [8.774, 4.265, 14.258], [2.338, 1.19, 5.842], [5.996, 1.254, 9.862], [5.652, 2.505, 7.475], [5.937, 7.794, 9.598], [6.89, 6.531, 9.97], [1.376, 9.464, 12.617], [0.326, 8.301, 8.467], [4.516, 0.269, 15.174], [5.387, 7.601, 8.075], [7.51, 8.94, 7.009], [0.261, 6.086, 14.31], [6.441, 3.933, 16.135], [2.685, 3.723, 7.81], [7.8, 0.941, 7.599], [9.22, 5.807, 14.677], [9.202, 10.196, 5.453], [4.402, 1.217, 10.441], [0.176, 9.542, 5.784], [5.628, 10.016, 16.089], [9.549, 5.746, 5.705], [0.115, 1.233, 10.739], [8.456, 8.89, 11.843], [5.148, 8.707, 5.813], [6.307, 1.23, 8.247], [0.181, 9.492, 7.399], [3.028, 8.755, 10.345], [2.862, 4.077, 12.916], [9.6, 8.326, 9.494], [3.669, 10.284, 10.491], [7.326, 5.121, 9.199], [5.132, 10.328, 6.07], [9.402, 1.207, 15.825], [1.743, 5.409, 5.87], [5.978, 4.854, 8.311], [4.454, 7.917, 10.336], [0.517, 6.892, 7.677], [4.527, 2.009, 11.848], [4.976, 4.039, 15.425], [0.481, 6.482, 6.103], [0.49, 7.967, 5.317], [2.345, 2.781, 5.384], [3.814, 0.568, 5.524], [6.994, 9.086, 9.75], [1.861, 8.575, 9.184], [10.025, 2.359, 11.703], [2.765, 4.144, 6.24], [6.256, 7.944, 6.745], [7.705, 3.989, 10.22], [3.628, 3.797, 16.303], [8.501, 5.274, 7.981], [3.595, 2.138, 9.432], [6.557, 0.323, 5.407], [7.849, 10.387, 6.338], [2.999, 0.388, 14.682], [9.248, 0.345, 10.205], [1.267, 0.123, 5.212], [1.005, 2.021, 9.581], [5.297, 0.058, 7.695], [2.272, 2.344, 8.555], [1.971, 1.234, 7.425], [5.749, 4.013, 6.921], [7.004, 6.656, 6.126], [8.552, 9.276, 10.323], [10.028, 2.204, 23.352], [4.69, 7.756, 19.345], [4.415, 2.424, 18.6], [0.302, 5.612, 19.726], [9.417, 8.935, 16.626], [3.63, 3.953, 23.779], [2.187, 7.452, 22.257], [4.778, 5.701, 23.345], [3.013, 3.894, 18.254], [6.734, 6.332, 17.771], [4.185, 5.419, 18.722], [10.026, 5.703, 23.361], [6.028, 5.702, 21.76], [6.07, 0.451, 23.727], [0.453, 2.294, 19.618], [9.895, 3.841, 20.183], [8.878, 7.454, 23.788], [1.931, 2.067, 18.025], [8.881, 0.46, 23.787], [4.941, 9.996, 17.59], [8.879, 3.952, 23.783], [4.777, 9.199, 23.351], [0.78, 9.294, 19.686], [0.777, 9.197, 21.776], [6.733, 4.04, 19.801], [0.662, 2.072, 16.299], [2.694, 7.279, 16.401], [0.821, 3.955, 23.725], [7.425, 9.18, 18.157], [10.101, 2.954, 17.783], [7.191, 7.522, 20.148], [3.305, 9.2, 21.963], [1.86, 7.383, 20.117], [2.234, 9.239, 18.288], [2.963, 7.177, 18.319], [8.557, 2.205, 21.963], [0.821, 0.453, 23.726], [7.443, 7.454, 22.254], [1.977, 3.801, 20.074], [3.63, 7.451, 23.778], [10.028, 9.203, 23.363], [5.932, 6.005, 19.582], [8.556, 9.206, 21.976], [3.302, 5.702, 21.962], [8.542, 0.26, 17.481], [0.784, 2.202, 21.77], [7.487, 1.955, 18.157], [7.242, 0.412, 20.197], [0.776, 5.706, 21.774], [3.308, 2.2, 21.969], [6.071, 3.958, 23.726], [6.113, 2.035, 19.643], [3.63, 0.45, 23.782], [6.017, 9.274, 19.623], [1.944, 0.56, 20.136], [10.054, 7.844, 19.198], [1.603, 5.511, 18.152], [7.444, 0.455, 22.259], [1.006, 3.501, 15.17], [8.555, 5.705, 21.973], [6.07, 7.448, 23.722], [8.579, 7.47, 17.89], [7.441, 3.955, 22.254], [3.338, 0.531, 18.532], [4.776, 2.202, 23.358], [10.078, 0.369, 18.95], [6.03, 2.208, 21.775], [8.82, 5.965, 16.314], [0.82, 7.454, 23.735], [6.031, 9.198, 21.769], [2.192, 3.951, 22.253], [2.193, 0.451, 22.255], [9.023, 5.729, 18.878], [6.963, 0.446, 16.043], [4.777, 5.531, 14.838], [8.419, 9.338, 13.832], [2.804, 1.691, 13.78], [4.693, 0.344, 19.965], [2.384, 5.464, 14.945], [7.79, 2.11, 11.259], [6.508, 6.55, 15.525], [1.964, 0.432, 15.943], [8.167, 4.087, 17.828], [7.624, 2.28, 14.773], [5.084, 3.001, 14.139], [8.165, 6.962, 14.129], [7.715, 0.924, 13.254], [0.442, 3.886, 13.035], [2.556, 9.632, 13.78], [1.03, 8.639, 15.661]]}, "structure_after_r2SCAN": {"cell_angstrom": [10.5, 10.5, 29.0], "elements": "Si O O O O O O Si O Si O O Si O Si Si O O O O O O O Si O Si Si Si O Si O O Si O Si O O O Si Si O O O O O O Si Si O O O O O O Si Si O O O O O Si Si O O O O Si O Si O Si Hf O O Hf O O Hf Hf Hf O O Hf O O Hf O O O O O O Hf Hf O O Hf O O O O O O O O Hf O O Hf O O Hf Hf O O Hf O O O O O O Hf O Hf O O O Hf O O O Hf Hf Hf Hf O O O O O Hf Hf O O O Sm O O Ca Ca Sm O Sm Sm O O O Ca O Ca", "tags": "111010101010111010011001010101100011111010010110000111001101001101000001211112221112221121212212111211121112221221221211222121111212212121212222111111111111111111", "positions_angstrom": [[3.854, 2.783, 13.09], [6.536, 8.749, 15.436], [0.39, 9.264, 13.611], [4.388, 4.452, 6.098], [2.23, 8.395, 11.654], [7.135, 4.186, 6.03], [1.216, 0.284, 11.588], [8.097, 5.47, 6.406], [9.196, 4.568, 14.098], [2.338, 1.19, 5.842], [6.0, 1.255, 9.86], [5.652, 2.505, 7.475], [5.972, 7.795, 9.593], [6.915, 6.527, 9.96], [1.581, 9.546, 12.596], [0.326, 8.301, 8.467], [4.931, 0.286, 14.968], [5.387, 7.601, 8.075], [7.51, 8.94, 7.009], [0.654, 6.441, 14.517], [6.676, 4.031, 15.951], [2.685, 3.723, 7.81], [7.8, 0.941, 7.599], [9.612, 6.045, 14.681], [9.202, 10.196, 5.453], [4.403, 1.186, 10.414], [0.176, 9.542, 5.784], [6.037, 10.163, 15.995], [9.549, 5.746, 5.705], [0.185, 1.25, 10.754], [8.539, 8.988, 11.904], [5.148, 8.707, 5.813], [6.307, 1.23, 8.247], [0.181, 9.492, 7.399], [3.07, 8.723, 10.286], [2.929, 4.042, 12.848], [9.628, 8.325, 9.523], [3.707, 10.244, 10.382], [7.333, 5.12, 9.189], [5.132, 10.328, 6.07], [9.876, 1.094, 15.431], [1.743, 5.409, 5.87], [5.978, 4.854, 8.311], [4.491, 7.883, 10.336], [0.517, 6.892, 7.677], [4.452, 1.871, 11.876], [5.194, 4.089, 15.286], [0.481, 6.482, 6.103], [0.49, 7.967, 5.317], [2.345, 2.781, 5.384], [3.814, 0.568, 5.524], [7.04, 9.08, 9.783], [1.878, 8.549, 9.158], [10.101, 2.371, 11.737], [2.765, 4.144, 6.24], [6.256, 7.944, 6.745], [7.71, 3.985, 10.206], [3.884, 3.867, 16.243], [8.501, 5.274, 7.981], [3.594, 2.139, 9.438], [6.557, 0.323, 5.407], [7.849, 10.387, 6.338], [3.367, 0.354, 14.675], [9.342, 0.352, 10.211], [1.267, 0.123, 5.212], [1.009, 2.071, 9.58], [5.297, 0.058, 7.695], [2.272, 2.344, 8.555], [1.971, 1.234, 7.425], [5.749, 4.013, 6.921], [7.004, 6.656, 6.126], [8.602, 9.286, 10.371], [10.285, 2.301, 23.286], [5.052, 7.864, 19.209], [4.677, 2.527, 18.546], [0.671, 5.751, 19.609], [9.677, 9.101, 16.479], [3.887, 4.05, 23.713], [2.444, 7.549, 22.191], [5.035, 5.798, 23.279], [3.318, 3.992, 18.209], [7.073, 6.438, 17.718], [4.5, 5.494, 18.714], [10.283, 5.8, 23.295], [6.285, 5.799, 21.694], [6.327, 0.548, 23.66], [0.786, 2.231, 19.479], [10.21, 3.892, 19.684], [9.135, 7.552, 23.721], [2.183, 2.192, 17.91], [9.138, 0.557, 23.721], [5.313, 10.171, 17.463], [9.136, 4.049, 23.716], [5.034, 9.296, 23.285], [1.15, 9.338, 19.621], [1.034, 9.294, 21.709], [7.059, 4.131, 19.783], [1.078, 1.996, 16.044], [3.123, 7.358, 16.36], [1.078, 4.052, 23.659], [7.876, 9.413, 18.156], [10.157, 2.325, 17.574], [7.485, 7.665, 20.098], [3.562, 9.297, 21.897], [2.18, 7.411, 20.087], [2.671, 9.297, 18.308], [3.32, 7.267, 18.26], [8.814, 2.302, 21.897], [1.078, 0.55, 23.659], [7.7, 7.551, 22.188], [2.247, 3.893, 20.011], [3.886, 7.548, 23.712], [10.285, 9.3, 23.296], [6.263, 6.123, 19.507], [8.813, 9.303, 21.91], [3.559, 5.799, 21.896], [8.996, 0.514, 17.347], [1.041, 2.3, 21.704], [7.659, 2.017, 18.07], [7.513, 0.544, 20.172], [1.033, 5.803, 21.707], [3.565, 2.298, 21.902], [6.328, 4.055, 23.66], [6.376, 2.139, 19.571], [3.887, 0.547, 23.716], [6.375, 9.405, 19.527], [2.257, 0.664, 20.041], [10.686, 7.883, 18.706], [1.905, 5.569, 18.021], [7.701, 0.552, 22.193], [1.128, 3.636, 15.157], [8.812, 5.802, 21.906], [6.326, 7.545, 23.655], [8.9, 7.647, 17.784], [7.698, 4.052, 22.187], [3.662, 0.621, 18.382], [5.033, 2.299, 23.292], [10.366, 0.305, 19.044], [6.287, 2.305, 21.709], [9.176, 6.067, 16.314], [1.077, 7.551, 23.669], [6.288, 9.295, 21.702], [2.449, 4.048, 22.187], [2.45, 0.548, 22.188], [9.297, 5.999, 18.994], [7.385, 0.575, 15.937], [4.978, 5.567, 14.672], [8.654, 9.576, 13.983], [2.927, 1.763, 14.015], [4.984, 0.417, 19.841], [2.647, 5.514, 14.947], [7.854, 2.076, 11.161], [6.785, 6.571, 15.416], [2.487, 0.34, 16.056], [8.627, 4.174, 17.911], [8.08, 2.522, 14.661], [5.204, 3.036, 14.026], [8.544, 7.156, 14.144], [7.783, 1.136, 13.171], [0.627, 3.961, 12.886], [2.854, 9.712, 13.674], [1.282, 8.56, 15.606]]}, "notes_on_the_results": {"known_limit": "Where our DFT code holds a lanthanide's 4f shell in the core, it uses pslibrary's PAW files with an added f projector. That projector was set by agreement with VASP, so a repeat in VASP isn't wholly independent. "}, "run_times": ["melt and quench of 2 cells with the learned potential PET-MAD, 64 runs (162 atoms): 2,143 to 5,808 s each on 4 vCPUs (AMD EPYC, Intel Xeon).", "r²SCAN relaxation in our DFT code, 128 runs (162 atoms): 126 to 911 s each on 16 vCPUs (AMD EPYC, Intel Xeon).", "HSE06 single point in our DFT code, 4 runs (162 atoms): 661 to 1,191 s each on 16 vCPUs (AMD EPYC, Intel Xeon)."]}